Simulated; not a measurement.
{"formula": "Sr2RhF8", "space_group": "C2/m", "property": "surface energy and band edges", "of": {"face": "(2 0 -1)", "termination": "F, with F at 0.39 Å and Sr at 1.72 Å beneath it as cut"}, "method": {"name": "r²SCAN on a slab, with HSE06 for the band edges that are marked so", "program": "dft", "known_error": "Magnets with a gap are untested, and on ten faces of other crystals ionisation energies were on average 0.8 eV too low in r²SCAN and 0.4 eV off in HSE06, and up to 1.7 and 1.1 too low."}, "notes": ["The slab was started in the crystal's magnetic order, and no other was tried at the face.", "The band edges are the crystal's own, and leave out the face's states in the gap.", "The moments are sizes, for each element's outermost atoms, however deep those lie. Each is within a sphere whose radius is about 0.4 of its atom's shortest bond, so a change in that bond at the face changes the value by that alone.", "The cut breaks 9.4 Sr–F (2.44 to 2.51 Å) bonds per nm², for the two new faces together.", "The slab's atoms weren't shaken in DFT, so any distortion that orders the orbitals at the face may have been missed. In our tests with a U on six faces whose ions have a choice of orbitals, shaking lowered two surface energies, by 12 and 23%.", "The slab is bare and stoichiometric. A learned potential (PET-OMat) chose its cut and starting positions, from which r²SCAN relaxed it, with its middle held. A reconstruction may have been missed.", "The remaining notes are on the crystal's structure and ground state.", "r²SCAN can choose the wrong magnetic order, or give one to a crystal that really has none."], "caution": "The crystal's structure or ground state is in some doubt; see the notes after the results.", "structure": {"cell": {"a": 10.079, "b": 7.609, "c": 4.692, "beta": 110.11}, "sites": [["Sr", "4i", 0.3386, 0, 0.6388], ["Rh", "2a", 0, 0, 0], ["F", "4i", 0.1143, 0, 0.758], ["F", "4i", 0.4088, 0, 0.1903], ["F", "8j", 0.1264, 0.1749, 0.2542]], "relaxed_in": "r²SCAN", "starting_structure": "a calculated one from the Alexandria database", "slab": {"atoms": 110, "thickness_A": 19.9, "surface_cell": {"a": 7.61, "b": 11.16, "gamma": 90.0}}}, "values": {"surface_energy_J_per_m2": 0.39, "ionisation_energy_eV": 8.15, "electron_affinity_eV": 7.7, "ionisation_energy_hse06_eV": 9.64, "electron_affinity_hse06_eV": 7.35, "gap_at_face_eV": 0.13, "filled_surface_states_above_valence_top_eV": 0.32, "tensile_surface_stress_averaged_over_directions_N_per_m": 0.4, "outer_atoms_move_out_from_slab_middle_A": {"F": 0.1}, "moment_within_spheres_of_topmost_atoms_μB": {"Rh": 0.54}, "their_moment_within_spheres_in_the_crystal_μB": {"Rh": 0.56}}, "ground_state": {"method": "r²SCAN", "program": "dft", "energy_above_hull_meV_per_atom": 19, "magnetic_order": "antiferromagnetic"}, "notes_on_the_results": {"notes": ["The remaining notes are on the crystal's structure and ground state.", "Without a U, the gap in r²SCAN of a compound with moments on an open d shell can be several times too narrow.", "The ground state leaves out spin–orbit coupling, which is strong on Rh, and can change or remove the moments, and with them the order and any gap."]}, "run_times": {"this_property": ["The learned potential PET-OMat, first guess at the structure, which DFT may not use (22 atoms): 9 s on 4 vCPUs (AMD EPYC).", "The learned potential PET-OMat, screening and relaxations of candidate slabs, 3 runs (at most 96 atoms): from 95 s (1 face) to 6.3 min (12 faces) on 16 vCPUs (AMD EPYC), summing to 9.7 min.", "r²SCAN relaxation in a fixed cell, 6 runs (spin-polarised, cell with vacuum): from 57 s (66 atoms, 9 k-points, 5 steps) to 6.5 min (66 atoms, 12 k-points, 4 steps) on 16 vCPUs (AMD EPYC), summing to 16 min.", "r²SCAN single point, 12 runs (spin-polarised): from 12 s (22 atoms, 81 k-points) to 4.7 min (66 atoms, 15 k-points, cell with vacuum) on 16 vCPUs (AMD EPYC), summing to 16 min.", "r²SCAN single point with band energies, 4 runs (spin-polarised): from 10 s (22 atoms, 63 k-points, bands at 1 k-point) to 6.3 min (66 atoms, 15 k-points, bands at 17 k-points, cell with vacuum) on 16 vCPUs (AMD EPYC), summing to 16 min.", "r²SCAN single point with band energies (22 atoms, 30 k-points, bands at 1 k-point, spin-polarised): 15 s on 4 vCPUs (AMD EPYC).", "HSE06 single point with band energies (22 atoms, 30 k-points, bands at 3 k-points, spin-polarised): 41 s on 16 vCPUs (AMD EPYC).", "HSE06 single point, 3 runs (spin-polarised, cell with vacuum): from 3.1 min (44 atoms, 6 k-points) to 7.9 min (66 atoms, 6 k-points) on 16 vCPUs (AMD EPYC), summing to 16 min.", "Together these used 20 vCPU-hours.", "These runs were for 3 cuts of its faces together."]}}